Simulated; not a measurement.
{"formula": "Sb2S3", "space_group": "P-1", "property": "point defect", "of": {"defect": "F on S's site", "site": ["S", "2i", 0.0593, 0.0904, 0.3766]}, "method": {"name": "DD-RSH-CAM supercell at one k-point, with the atoms held where r²SCAN+rVV10 left them after a search in PBEsol, and corrected for its size", "program": "VASP 6.6.1, with our DFT code for the band gap and the permittivities, and pydefect 0.10.1 for the correction", "known_error": "Seventeen donors' levels were 0.19 eV from measured ones on average, but the six deeper than 0.1 eV were 0.4 off and the worst 1.7."}, "notes": ["VASP then ran DD-RSH-CAM on four of the defect's structures and on the perfect cell, with the atoms held. Those are the states that were stable in r²SCAN or might become so, and the hybrid hasn't tested any other charge. The valence-band top is the perfect cell's highest level, moved by r²SCAN's step from its k-point to the true top, and the gap of 2.7 eV is DD-RSH-CAM's by our DFT code. These values leave out spin–orbit coupling, which narrows the ground state's gap by 0.03 eV. DD-RSH-CAM's share of exact exchange falls from 100% at short range to 14% at long range, which is the inverse of the crystal's electronic permittivity, and is half way between at 0.4 Å.", "Only the nearest neighbours are listed, so longer bonds may be left out.", "The remaining notes are on the crystal's structure and ground state.", "The gap in r²SCAN+rVV10 is typically 20 to 30% too narrow, by our tests."], "caution": "Some of these results are doubtful; see the notes after them.", "structure": {"cell": {"a": 6.211, "b": 8.804, "c": 10.501, "alpha": 100.19, "beta": 97.85, "gamma": 89.09}, "sites": [["Sb", "2i", 0.0624, 0.1378, 0.1507], ["Sb", "2i", 0.1632, 0.8184, 0.3454], ["Sb", "2i", 0.42, 0.6965, 0.6632], ["Sb", "2i", 0.3882, 0.3664, 0.8343], ["S", "2i", 0.0593, 0.0904, 0.3766], ["S", "2i", 0.0383, 0.27, 0.8752], ["S", "2i", 0.2321, 0.394, 0.2366], ["S", "2i", 0.2777, 0.4308, 0.6141], ["S", "2i", 0.3106, 0.7678, 0.8841], ["S", "2i", 0.4879, 0.892, 0.2608]], "relaxed_in": "r²SCAN+rVV10", "starting_structure": "a guess, made by putting other elements into another crystal's structure, and relaxing or resizing it with learned potentials"}, "values": {"host_band_gap_eV": 2.73, "stable_charges": [1, 0, -1], "transition_levels": [{"charges": "+1/0", "above_valence_band_eV": 1.61, "below_conduction_band_eV": 1.12}, {"charges": "0/-1", "above_valence_band_eV": 1.98, "below_conduction_band_eV": 0.75}]}, "ground_state": {"method": "r²SCAN+rVV10", "program": "our DFT code", "energy_above_hull_meV_per_atom": 39, "magnetic_order": "none"}, "notes_on_the_results": {"notes": ["Charges from +1 to −1 were calculated, in a supercell of 60 atoms whose images lie 10.9 Å apart. There, at one mean-value k-point, away from Γ, VASP relaxed 14 defect structures with PBEsol, and then, with r²SCAN+rVV10, the best at each charge that the defect held. A relaxation stops, often at its first step in the second functional, once it is predicted to gain under 4 meV more in the first or 8 meV in the second, and that gain is counted. One that runs out of steps may have up to 50 meV left. The size correction (after Kumagai and Oba) uses a static permittivity of 8.0 to 12.2 by axis. Of three sites it is on the one that is lowest at a charge of +1, by 0.11 and 0.21 eV in PBEsol. Its other charges were started only there, and on another site its levels may differ. Of the six sites that S has, only three were calculated.", "As the Fermi level rises through the gap, the defect's charge goes from +1 to 0, then −1. (+1/0) lies 1.61 eV above the valence-band top and 1.12 eV below the conduction-band bottom. (0/−1) lies 1.98 eV above the valence-band top and 0.75 eV below the conduction-band bottom.", "Counting from the valence-band top, the study from r²SCAN+rVV10's energies, in HSE06's gap of 2.4 eV, has (+1/0) at 1.41 eV; (0/−1) at 1.60 eV. That puts (+1/0) 1.03 eV and (0/−1) 0.84 eV below HSE06's conduction-band bottom. That study's energy at a charge of 0 isn't plain r²SCAN's, whose self-interaction tends to spread a carrier. The trapped electron's energy is taken from its orbital, as calculated in the same structure without that carrier.", "At a charge of +1, it has 2 Sb at 2.02 to 2.57 Å, where S had 2 Sb at 2.45 to 2.48 Å, and lies 0.8 Å off the site. At a charge of 0, with one unpaired electron and 72% of the atoms' spin on one Sb, it has 1 Sb at 2.00 Å, where S had 2 Sb at 2.45 to 2.48 Å (of which 1 Sb is now 2.97 Å away), and lies 0.6 Å off the site. At a charge of −1, it has 3 Sb at 2.39 to 2.52 Å, where S had 2 Sb at 2.45 to 2.48 Å (of which 1 Sb is now 3.32 Å away), and lies 1.3 Å off the site, and one Sb atom has moved 1.1 Å towards the defect's site.", "At a charge of 0, DD-RSH-CAM leaves a force of 1.2 eV/Å, net of any in the perfect cell, on an atom, so that state might gain up to some tenths of an eV by relaxing. With self-interaction taken out, the study in r²SCAN traps an electron 1.03 eV from the conduction-band bottom, at a charge of 0. Methods can differ by half an eV or more on such a carrier, even on one structure.", "The remaining notes are on the crystal's structure and ground state.", "The crystal lies 39 meV per atom above another structure of this formula, one from the Materials Project in space group Pnma, whose strongest bonds, judged by their lengths, form chains."]}, "run_times": {"this_property": ["Our DFT code, r²SCAN DFPT permittivity and Born charges with their ground state (20 atoms, 36 k-points, further k-points of its own for the field's response): 57 s on 16 vCPUs (AMD EPYC).", "Our DFT code, RPA@r²SCAN dielectric matrix at one q-point with its ground state (20 atoms, 2 k-points, 2,336 empty bands, 100 eV screening cutoff): 2.2 min on 16 vCPUs (AMD EPYC).", "Our DFT code, DD-RSH-CAM single point (20 atoms, 24 k-points): 3.8 min on 32 vCPUs (AMD EPYC).", "Our DFT code, DD-RSH-CAM's screened stand-in single point with band energies (20 atoms, 24 k-points, bands at 4 k-points): 5.1 min on 32 vCPUs (AMD EPYC).", "Our DFT code, r²SCAN single point (20 atoms, 24 k-points): 18 s on 4 vCPUs (AMD EPYC).", "Our DFT code, r²SCAN single point (20 atoms, 72 k-points): 14 s on 16 vCPUs (AMD EPYC).", "Our DFT code, r²SCAN single point with band energies, 3 runs (20 atoms, 24 k-points): from 9 s (bands at 15 k-points) to 14 s (bands at 45 k-points) on 16 vCPUs (AMD EPYC), summing to 36 s.", "Our DFT code, HSE06 single point with band energies (20 atoms, 24 k-points, bands at 4 k-points): 4.2 min on 32 vCPUs (AMD EPYC).", "Our DFT code, r²SCAN single point with band energies (20 atoms, 40 k-points, bands at 4 k-points): 11 s on 16 vCPUs (AMD EPYC).", "Our DFT code, r²SCAN DFPT Γ-point phonons, permittivity and Born charges with their ground state (20 atoms, 36 k-points, further k-points of its own for the field's response): 2.2 min on 16 vCPUs (AMD EPYC).", "pydefect, finite-size charge corrections, 18 runs: 2 to 4 s each on 4 vCPUs, summing to 51 s.", "Its runs, timed or not, include those on the perfect crystal, and the semilocal search for the defect's structures."]}}